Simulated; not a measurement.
{"formula": "Ca2BiO2(AsO4)", "space_group": "Cmc2_1", "property": "Bader charges", "method": {"name": "r²SCAN, with Bader's analysis of the density", "program": "our DFT code", "known_error": "In our tests on over 100 crystals, our DFT code's and VASP's mean charges of an element differed by 0.01 e in the median, and by about 0.3 e at most, in perchlorates, where our DFT code's match a calculation with all the electrons."}, "notes": ["A Bader charge is not an oxidation state: in a salt it's usually smaller, and in an alloy it also counts how the atoms share the space.", "Our own script averages the atoms' charges, and gives any maximum of the density on a bond between two like atoms of a non-metal or metalloid to those atoms.", "The values leave out spin–orbit coupling.", "The remaining notes are on the crystal's structure and ground state.", "With spin–orbit coupling a gap in r²SCAN is usually too narrow, so it needn't be nearer the real one than the gap without."], "structure": {"cell": {"a": 8.873, "b": 11.927, "c": 5.552}, "sites": [["Ca", "8b", 0.1973, 0.106, 0], ["Bi", "4a", 0, 0.4099, 0.0095], ["As", "4a", 0, 0.1821, 0.4561], ["O", "4a", 0, 0.0523, 0.3272], ["O", "4a", 0, 0.1822, 0.7599], ["O", "8b", 0.1523, 0.4977, 0.7497], ["O", "8b", 0.1565, 0.2447, 0.3439]], "relaxed_in": "r²SCAN", "starting_structure": "a measured one from the Crystallography Open Database"}, "values": {"mean_charges_e": {"Ca": 1.63, "Bi": 1.89, "As": 2.77, "O": -1.32}, "mean_basin_volumes_Å3": {"Ca": 12.1, "Bi": 20.4, "As": 8.1, "O": 15.7}}, "ground_state": {"method": "r²SCAN", "program": "our DFT code", "energy_above_hull_meV_per_atom": 0, "magnetic_order": "none"}, "notes_on_the_results": {"notes": ["The remaining notes are on the crystal's structure and ground state.", "Without spin–orbit coupling, a wide gap in r²SCAN of an oxide of Bi is typically within about 10% of the measured edge of absorption."]}, "run_times": {"this_property": ["Our DFT code, r²SCAN single point with Bader charges (20 atoms, 175 k-points): 14 s on 16 vCPUs (Intel Xeon)."]}}